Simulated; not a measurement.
{"formula": "Ca2AlGeAs", "space_group": "P2_1/m", "property": "elastic stiffness", "method": {"name": "r²SCAN, from the stresses under strains of about 1% with the atoms relaxed, at 0 K", "program": "dft", "known_error": "In our tests of r²SCAN on semiconductors and insulators without moments, the bulk modulus was typically 6% from the measured one (167 crystals), and the shear modulus 4%, mostly too high (57). The strained cells have tetrahedra with Blöchl's correction."}, "notes": ["The constants are the independent ones, in Voigt's notation, with x along a and y in the plane of a and b.", "The first three moduli are a polycrystal's, as Hill's means of Reuss's and Voigt's bounds, and they give the sound speeds and the Debye temperature. The hydrostatic bulk modulus is a single crystal's, in the limit of zero pressure. The minimum conductivity is Cahill's estimate of what vibrations alone would carry in the same solid fully disordered, at high temperature, and isn't the crystal's.", "An elastically stable crystal can still have unstable vibrations."], "caution": "The crystal's structure or ground state is in some doubt; see the notes after the results.", "values": {"bulk_modulus_GPa": 51.5, "shear_modulus_GPa": 28.2, "young_modulus_GPa": 71.6, "poisson_ratio": 0.27, "elastically_stable": true, "elastic_constants_GPa": {"C11": 72.6, "C12": 40.9, "C13": 37.8, "C22": 106, "C23": 19.3, "C33": 91.1, "C44": 28.2, "C55": 34.4, "C66": 28.9, "C15": 2.5, "C25": -2.1, "C35": -6.6, "C46": 5.6}, "density_g_per_cm3": 3.44, "hydrostatic_bulk_modulus_GPa": 51.3, "bulk_modulus_bounds_GPa": [51.3, 51.7], "shear_modulus_bounds_GPa": [26.7, 29.7], "universal_anisotropy_index": 0.57, "bulk_over_shear_modulus": 1.82, "young_moduli_along_x_y_z_GPa": [45.4, 82.3, 69.5], "linear_compressibilities_along_x_y_z_per_TPa": [7.0, 5.49, 6.99], "longitudinal_sound_speed_km_per_s": 5.09, "transverse_sound_speed_km_per_s": 2.86, "mean_sound_speed_km_per_s": 3.19, "debye_temperature_K": 326, "minimum_lattice_thermal_conductivity_W_per_m_K": 0.71}, "structure": {"cell": {"a": 6.608, "b": 4.267, "c": 8.733, "beta": 93.57}, "sites": [["Ca", "2e", 0.1469, 0.25, 0.352], ["Ca", "2e", 0.2471, 0.25, 0.9099], ["Al", "2e", 0.5165, 0.25, 0.6288], ["Ge", "2e", 0.7021, 0.25, 0.3779], ["As", "2e", 0.761, 0.25, 0.8629]], "relaxed_in": "r²SCAN", "starting_structure": "a calculated one from the Alexandria database"}, "ground_state": {"method": "r²SCAN", "program": "dft", "energy_above_hull_meV_per_atom": 32, "magnetic_order": "none"}, "notes_on_the_results": {"notes": ["The remaining notes are on the crystal's structure and ground state.", "In r²SCAN, a gap as narrow as this crystal's is often half the real one, or less."]}, "run_times": {"this_property": ["r²SCAN relaxation in a fixed cell for the elastic constants, 9 runs (10 atoms, 1,280 k-points): from 31 s (4 steps) to 78 s (5 steps) on 16 vCPUs (AMD EPYC), summing to 7.5 min.", "r²SCAN single point for the elastic constants (10 atoms, 1,280 k-points): 22 s on 16 vCPUs (AMD EPYC).", "Together these used 2.1 vCPU-hours."]}}